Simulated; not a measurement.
{"formula": "Zn2CrV3O8", "space_group": "R-3", "property": "Bader charges", "method": {"name": "r²SCAN+U (U = 1 eV on Cr and 1 eV on V), with Bader's analysis of the density", "program": "our DFT code", "known_error": "In our tests on over 100 crystals, our DFT code's and VASP's mean charges of an element differed by 0.01 e in the median, and by about 0.3 e at most, in perchlorates, where our DFT code's match a calculation with all the electrons."}, "notes": ["A Bader charge is not an oxidation state: in a salt it's usually smaller, and in an alloy it also counts how the atoms share the space.", "Our own script averages the atoms' charges, and gives any maximum of the density on a bond between two like atoms of a non-metal or metalloid to those atoms.", "The remaining notes are on the crystal's structure and ground state.", "In our tests on oxides, the gap in r²SCAN with a U missed measured ones by 0.5 eV on average, and was about as often too wide as too narrow.", "r²SCAN+U can choose the wrong magnetic order, or give one to a crystal that really has none.", "With a U, an order of the d orbitals can distort a crystal far more than it really does."], "values": {"mean_charges_e": {"Zn": 1.34, "Cr": 1.85, "V": 1.93, "O": -1.29}, "mean_basin_volumes_Å3": {"Zn": 10.6, "Cr": 7.6, "V": 7.8, "O": 11.9}}, "structure": {"cell": {"a": 5.936, "c": 14.521}, "sites": [["Zn", "6c", 0, 0, 0.3749], ["Cr", "3a", 0, 0, 0], ["V", "9d", 0.5, 0, 0.5], ["O", "6c", 0, 0, 0.2388], ["O", "18f", 0.0279, 0.5061, 0.7517]], "relaxed_in": "r²SCAN+U (U = 1 eV on Cr and 1 eV on V)", "starting_structure": "a guess, made by putting other elements into another crystal's structure, and relaxing or resizing it with learned potentials"}, "ground_state": {"method": "r²SCAN+U", "program": "our DFT code", "energy_above_hull_meV_per_atom": 2, "magnetic_order": "ferrimagnetic"}, "notes_on_the_results": {"notes": ["The remaining notes are on the crystal's structure and ground state.", "The crystal's structure is within 0.1 Å of space group R-3m.", "The crystal's relaxation began in space group R-3m with 14 atoms in the primitive cell, and didn't keep that symmetry."]}, "run_times": {"this_property": ["Our DFT code, r²SCAN+U single point with Bader charges (14 atoms, 7×7×7 k-mesh, spin-polarised): 25 s on 16 vCPUs (AMD EPYC)."]}}